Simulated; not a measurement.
{"formula": "CsRb2VSe4", "space_group": "I-42m", "property": "effective masses", "method": {"name": "r²SCAN+rVV10 without spin–orbit coupling or phonons, as the bare bands' conductivity masses, averaged over each edge's carriers at 300 K", "program": "The DFT code and BoltzTraP2 26.3.1", "known_error": "In our tests against HSE06 with spin–orbit coupling, r²SCAN's mean masses were 8% off for the electrons of 12 semiconductors and 13% off for the holes of nine, which were mostly too light."}, "notes": ["A carrier's mass is the harmonic mean over directions.", "The distance to the next band is the least at one k-point, among the states within 0.1 eV of the edge.", "Coordinates of k are in the reciprocal axes of the conventional cell.", "The remaining notes are on the crystal's structure and ground state.", "The gap in r²SCAN+rVV10 is typically 20 to 30% too narrow, by our tests."], "structure": {"cell": {"a": 8.146, "c": 8.502}, "sites": [["Cs", "2a", 0, 0, 0], ["Rb", "4c", 0, 0.5, 0], ["V", "2b", 0, 0, 0.5], ["Se", "8i", 0.1621, 0.1621, 0.3446]], "relaxed_in": "r²SCAN+rVV10", "starting_structure": "a calculated one from the Open Quantum Materials Database"}, "values": {"electron_mass_mₑ": 1.3, "electron_masses_by_direction_mₑ": {"in the ab plane": 1.4, "along c": 1.0}, "electron_density_of_states_mass_mₑ": 1.3, "effective_density_of_conduction_states_at_300_K_per_cm3": 3.6e+19, "conduction_bottom_at": "zone-boundary point k = (0, 0, 1)", "distance_to_the_next_conduction_band_eV": 0.03, "hole_mass_mₑ": 1.5, "hole_masses_by_direction_mₑ": {"in the ab plane": 1.5, "along c": 1.5}, "hole_density_of_states_mass_mₑ": 1.5, "effective_density_of_valence_states_at_300_K_per_cm3": 4.4e+19, "valence_top_at": "zone-boundary point k = (0, 0, 1)", "distance_to_the_next_valence_band_eV": 0.04}, "ground_state": {"method": "r²SCAN+rVV10", "program": "dft", "energy_above_hull_meV_per_atom": 72, "magnetic_order": "none"}, "run_times": {"this_property": ["r²SCAN+rVV10 single point with band energies, 2 runs (8 atoms, 32 k-points): 19 s (bands at 27 k-points) and 30 s (bands at 55 k-points) on 4 vCPUs (Intel Xeon).", "r²SCAN+rVV10 single point with band energies, 3 runs (8 atoms, 32 k-points): from 9 s (bands at 69 k-points) to 43 s (bands at 320 k-points) on 16 vCPUs (Intel Xeon), summing to 83 s.", "BoltzTraP2, band interpolation and Boltzmann transport (8 atoms, 5 bands, 127 irreducible k-points): 4 s on 4 vCPUs (AMD EPYC).", "Together these used 26 vCPU-minutes."]}}